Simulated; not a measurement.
{"formula": "VRhPt4", "space_group": "Cmc2_1", "property": "Bader charges", "method": {"name": "r²SCAN, with Bader's analysis of the density", "program": "our DFT code", "known_error": "In our tests on over 100 crystals, our DFT code's and VASP's mean charges of an element differed by 0.01 e in the median, and by about 0.3 e at most, in perchlorates, where our DFT code's match a calculation with all the electrons."}, "notes": ["Sites are numbered by element in the order of the structure's list, and are given only where an element's atoms differ by 0.05 e or more.", "A Bader charge is not an oxidation state: in a salt it's usually smaller, and in an alloy it also counts how the atoms share the space.", "Our own script averages the atoms' charges, and gives any maximum of the density on a bond between two like atoms of a non-metal or metalloid to those atoms.", "Electrons between the atoms, as in an electride, count as an atom's unless the density has a maximum there.", "The values leave out spin–orbit coupling."], "caution": "The crystal's structure or ground state is in some doubt; see the notes after the results.", "values": {"mean_charges_e": {"V": 1.42, "Rh": -0.05, "Pt": -0.34}, "charges_of_unlike_sites_e": {"Pt1": -0.3, "Pt2": -0.34, "Pt3": -0.4, "Pt4": -0.33}, "mean_basin_volumes_Å3": {"V": 9.0, "Rh": 14.1, "Pt": 16.1}}, "structure": {"cell": {"a": 3.831, "b": 11.724, "c": 7.797}, "sites": [["V", "4a", 0, 0.1709, 0], ["Rh", "4a", 0, 0.3321, 0.2646], ["Pt", "4a", 0, 0.0021, 0.7574], ["Pt", "4a", 0, 0.173, 0.5077], ["Pt", "4a", 0, 0.3308, 0.7517], ["Pt", "4a", 0, 0.4956, 0.5075]], "relaxed_in": "r²SCAN", "starting_structure": "a calculated one from the Alexandria database"}, "ground_state": {"method": "r²SCAN", "program": "our DFT code", "energy_above_hull_meV_per_atom": 12, "magnetic_order": "ferrimagnetic", "kind_of_order_is_decided_in_this_method": false}, "notes_on_the_results": {"notes": ["The remaining notes are on the crystal's structure and ground state.", "DFT often gives a metal weak moments that the real one lacks, so this one's may not be real.", "Spin–orbit coupling takes the ground state's largest spin moment from 0.63 to 0.41 μB."]}, "run_times": {"this_property": ["Our DFT code, r²SCAN single point with Bader charges, 2 runs (12 atoms, 640 k-points, spin-polarised): 2.5 to 4.4 min each on 16 vCPUs (AMD EPYC)."]}}